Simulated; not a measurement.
{"formula": "MgHgO2", "space_group": "C2/c", "property": "relaxed structure and formation energy", "method": {"name": "r²SCAN", "program": "our DFT code", "known_error": "On oxides and halides in our tests, it missed measured formation enthalpies by 0.07 eV per atom and volumes by 1% on average. Its competing phases and elements may have used one too. Put on one zero, their energies agreed within 0.13 meV per atom in nine of ten, but about one magnetic run in fifty ended in another state."}, "notes": ["A learned potential took the relaxation's first steps, and DFT finished it. No distortion of lower symmetry was looked for, except any that an order of spins or orbitals brings, so the crystal may be unstable against one.", "The values with spin–orbit coupling rest on a further run, with no atom moved. All the others leave it out. In our tests on six compounds, our DFT code and VASP differed by 0.01 eV per atom on average in the coupling's effect on the formation energy.", "The hull is built from a list of measured and predicted phases of these elements, in the same method. Most of those were relaxed by a learned potential and then loosely by DFT, which in a few left the potential's cell as it was.", "The formation energy is relative to hcp Mg, solid Hg and O₂ molecules.", "The gap in r²SCAN is typically 20 to 30% too narrow, by our tests."], "values": {"formation_energy_eV_per_atom": -1.642, "energy_above_hull_meV_per_atom": 48, "cohesive_energy_eV_per_atom": 3.61, "band_gap_eV": 2.42, "gap_is_direct": false, "least_direct_gap_eV": 2.8, "density_g_per_cm3": 8.19, "volume_Å3_per_atom": 13.03, "magnetic_order": "none", "formation_energy_with_spin_orbit_eV_per_atom": -1.654, "band_gap_with_spin_orbit_eV": 2.43, "least_direct_gap_with_spin_orbit_eV": 2.82, "dimensions_of_bonding": 3, "is_polar": false, "nearest_neighbours_Å": {"Hg–O": 2.01, "Mg–O": 2.09}, "neighbours": {"Mg": "6 O (2 at 2.09 and 4 at 2.16 Å) [MgO₆ octahedron, angles 80 to 100°]", "Hg": "2 O at 2.01 Å (180° apart) and 2 Hg at 2.86 Å", "O": "1 Hg at 2.01 Å and 3 Mg (1 at 2.09 and 2 at 2.16 Å)"}, "shortest_distances_of_other_pairs_Å": {"Mg–Mg": 3.14, "Mg–Hg": 3.22}, "lowest_mixture_of_other_formulas": [{"formula": "HgO", "space_group": "Pnma", "share_of_atoms": 0.5, "formation_energy_eV_per_atom": -0.403, "structure_is_from": "the Materials Project"}, {"formula": "MgO", "space_group": "Fm-3m", "share_of_atoms": 0.5, "formation_energy_eV_per_atom": -2.973, "structure_is_from": "the Materials Project"}], "energy_above_that_mixture_meV_per_atom": 46}, "structure": {"cell": {"a": 12.471, "b": 3.141, "c": 5.713, "beta": 111.36}, "sites": [["Mg", "4c", 0.25, 0.25, 0], ["Hg", "4a", 0, 0, 0], ["O", "8f", 0.1598, 0.2361, 0.5985]], "relaxed_in": "r²SCAN", "before_relaxation": {"source": "a calculated one from the Alexandria database", "space_group": "C2/c", "cell": {"a": 12.618, "b": 3.197, "c": 5.817, "beta": 111.11}, "sites": [["Mg", "4c", 0.25, 0.25, 0], ["Hg", "4a", 0, 0, 0], ["O", "8f", 0.1612, 0.2336, 0.6017]]}}, "notes_on_the_results": {"notes": ["Through its 6 O, Mg shares edges with 6 Mg. That count leaves out Hg.", "The crystal lies 48 meV per atom above another structure of this formula, one built by analogy with a form of CaHgO₂, in space group R-3m. That structure has a formation energy of −1.690 eV per atom and 13.3 Å³ per atom, and is listed with 4 atoms in its primitive cell. On its own mesh of k-points, that structure's gap is 2.5 eV in r²SCAN.", "No moments survive from a start with parallel spins.", "The band gap is indirect, from the zone-boundary point k = (1, 0, 0) to Γ. The least direct gap lies at Γ. Here k is in the reciprocal axes of the conventional cell."]}, "run_times": {"relaxation_and_ground_state": ["The learned potential PET-MAD, first guess at the structure, which DFT may not use (8 atoms): 11 s on 4 vCPUs (AMD EPYC).", "Our DFT code, r²SCAN single point, 3 runs (8 atoms): from 5 s (60 k-points) to 12 s (384 k-points) on 4 vCPUs (AMD EPYC), summing to 26 s.", "Our DFT code, r²SCAN relaxation (8 atoms, 80 k-points, 6 steps): 12 s on 4 vCPUs (AMD EPYC).", "Our DFT code, r²SCAN single point with band energies, 2 runs (8 atoms, 80 k-points): 7 s (bands at 36 k-points) and 14 s (bands at 180 k-points) on 4 vCPUs (AMD EPYC).", "Our DFT code, r²SCAN+SOC single point with band energies (8 atoms, 60 k-points, bands at 11 k-points): 9 s on 4 vCPUs (AMD EPYC).", "Together these used 5.3 vCPU-minutes."]}}